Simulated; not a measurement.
{"material": "Nb(110) on PbF₂(110) (fluorite structure)", "family": "metal films on ceramics with which they would react", "design": {"metal": "Nb(110)", "substrate": "PbF2(110)"}, "interface": "Nb(110) on PbF₂(110) (fluorite structure)", "metal_structure": "bcc", "model": "A clean film on a clean face, at 0 K. It is strained to a common cell with at least six of its atoms to a layer, and never to a smaller one or a multiple of that, even where the two lattices match, so it usually meets the face at many different sites. The work of adhesion is the work to part them, or twice the metal's surface energy if that is less. The contact angle follows from it by the Young–Dupré equation.", "method": "r²SCAN+rVV10 with PAW at 450 eV, in the DFT code. The learned potential PET-MAD searched for the face's reconstruction and the film's placing, and DFT relaxed the lowest that it found, with the ceramic's lower half held and the film's outer layers rigid. There is no dipole correction. Each material's crystal and surface energy, and an insulator's band edges, were calculated once beforehand, and aren't among this design's timed runs.", "check_against_measurements": {"summary": "This method failed its check. On 45 pairs that would react, changes in the work of adhesion were 1.3 J/m² from those of liquid drops, mostly read at second hand, where 0.45 was allowed and predicting none gives 0.94. Under half of the large changes had the right sign. The drops' works were divided by 0.78, for temperature. A real drop lies on the products of its reaction, while this film lies on the unreacted crystal. The angle was not scored, and the height and any barrier are unchecked.", "properties": {}}, "known_limit": "The work to part is the strained film's, while the metal's surface energy is the unstrained one. The contact angle, the cap on the work of adhesion and any interface energy therefore mix the two, and may be biased where the strain changes the film's area by over 5%, as it does in this cell. The size of that bias wasn't calculated.", "warnings": ["There is no spin–orbit coupling, which weakens the bonds of metallic bismuth, and lowers the conduction edge of a compound of lead or bismuth."], "caution": "Some of these results are doubtful; see the notes after them.", "work_of_adhesion_J_per_m2": 1.08, "work_to_part_J_per_m2": 1.08, "work_to_part_before_sides_relax_J_per_m2": 2.68, "work_to_part_by_PET_MAD_J_per_m2": 0.89, "given_back_as_sides_relax_J_per_m2": {"film": 0.32, "ceramic": 1.28}, "contact_angle_degrees": 124, "metal_surface_energy_J_per_m2": 2.48, "ceramic_surface_energy_mean_of_both_faces_J_per_m2": 0.43, "first_layer_above_highest_ceramic_atom_angstrom": 2.13, "first_layer_to_nearest_ceramic_atom": {"Nb–F": {"least_angstrom": 2.09, "mean_angstrom": 2.64, "film_atoms": 6, "film_atoms_near_the_least": 4, "near_means_within_angstrom": 0.35}, "Nb–Pb": {"least_angstrom": 2.72, "mean_angstrom": 3.36, "film_atoms": 6, "film_atoms_near_the_least": 1, "near_means_within_angstrom": 0.35}}, "in_the_top_angstrom_of_a_cell_of_the_bare_face": "1 Pb and 2 F", "area_angstrom2": 49.1, "film_principal_strains": [0.032, 0.032], "angle_as_laid_between_film_shortest_in_plane_bond_and_face_shortest_repeat_degrees": 19.5, "k_mesh": [4, 3, 1], "electron_barrier_with_HSE06_edges_eV": 1.95, "ceramic_HSE06_gap_on_its_mesh_eV": 5.75, "barrier_range_over_the_middle_atoms_eV": 0.7, "barrier_definition": "The bulk's HSE06 conduction edge, lined up on the electrostatic potential at the slab's middle atoms, less the slab's r²SCAN+rVV10 Fermi level. The range is the span of those atoms' line-ups. That span is between single sites of a thin, relaxed slab, and isn't the mean's error. In 173 test designs the innermost atoms alone moved the mean by at most about 0.25 eV.", "bulk_HSE06_and_r2SCAN_edges_seconds_on_16_CPUs": 18, "crystals": ["PbF₂ is indexed in Fm-3m, with a = 5.891 Å, as DFT relaxed it. It started from the Crystallography Open Database's entry 9014557, which PET-MAD relaxed first."], "structure_relaxed_by_PET_MAD": {"cell_angstrom": [[0.0, 5.891, 0.0], [-8.331, 0.0, 0.0], [0.0, 0.0, 26.781]], "elements": ["F", "F", "Pb", "Pb", "F", "F", "F", "F", "Pb", "Pb", "F", "F", "F", "F", "Pb", "Pb", "F", "F", "F", "F", "Pb", "Pb", "F", "F", "Nb", "Nb", "Nb", "Nb", "Nb", "Nb", "Nb", "Nb", "Nb", "Nb", "Nb", "Nb", "Nb", "Nb", "Nb", "Nb", "Nb", "Nb", "Nb", "Nb", "Nb", "Nb", "Nb", "Nb"], "positions_angstrom": [[-2.083, 1.367, 5.55], [-6.249, 1.367, 5.55], [-4.159, 5.89, 5.5], [-8.324, 5.89, 5.5], [-2.083, 4.522, 5.549], [-6.249, 4.522, 5.549], [-4.165, 4.418, 7.384], [0.0, 4.418, 7.384], [-2.083, 2.945, 7.384], [-6.248, 2.945, 7.384], [-4.165, 1.473, 7.384], [0.0, 1.473, 7.384], [-2.06, 1.368, 9.452], [-6.29, 1.366, 9.446], [-4.102, 0.002, 9.484], [-0.037, -0.006, 9.484], [-2.114, 4.509, 9.466], [-6.226, 4.525, 9.44], [-4.778, 4.884, 12.126], [0.256, 4.302, 12.268], [-2.076, 2.972, 12.116], [-6.24, 2.937, 11.488], [-4.402, 1.56, 12.222], [0.696, 0.943, 12.13], [-4.772, 4.743, 14.168], [-4.802, 7.772, 14.284], [-7.637, 6.967, 14.17], [-10.388, 5.842, 14.585], [-7.611, 3.925, 14.309], [-10.383, 8.784, 14.862], [-3.523, 3.873, 16.719], [-3.474, 6.769, 16.655], [-6.206, 5.843, 16.539], [-8.941, 4.908, 16.654], [-6.208, 8.786, 16.583], [-8.893, 7.806, 16.72], [-4.818, 4.856, 18.95], [-4.818, 7.801, 18.95], [-7.595, 6.819, 18.95], [-10.372, 5.837, 18.95], [-7.595, 3.874, 18.95], [-10.372, 8.783, 18.95], [-3.43, 3.874, 21.281], [-3.43, 6.819, 21.281], [-6.207, 5.837, 21.281], [-8.984, 4.856, 21.281], [-6.207, 8.783, 21.281], [-8.984, 7.801, 21.281]]}, "structure_relaxed_by_DFT": {"cell_angstrom": [[0.0, 5.891, 0.0], [-8.331, 0.0, 0.0], [0.0, 0.0, 26.781]], "elements": ["F", "F", "Pb", "Pb", "F", "F", "F", "F", "Pb", "Pb", "F", "F", "F", "F", "Pb", "Pb", "F", "F", "F", "F", "Pb", "Pb", "F", "F", "Nb", "Nb", "Nb", "Nb", "Nb", "Nb", "Nb", "Nb", "Nb", "Nb", "Nb", "Nb", "Nb", "Nb", "Nb", "Nb", "Nb", "Nb", "Nb", "Nb", "Nb", "Nb", "Nb", "Nb"], "positions_angstrom": [[-2.083, 1.367, 5.55], [-6.249, 1.367, 5.55], [-4.159, 5.89, 5.5], [-8.324, 5.89, 5.5], [-2.083, 4.522, 5.549], [-6.249, 4.522, 5.549], [-4.165, 4.418, 7.384], [0.0, 4.418, 7.384], [-2.083, 2.945, 7.384], [-6.248, 2.945, 7.384], [-4.165, 1.473, 7.384], [0.0, 1.473, 7.384], [-2.064, 1.352, 9.448], [-6.39, 1.328, 9.364], [-4.086, 0.004, 9.529], [-0.004, -0.03, 9.538], [-2.214, 4.48, 9.506], [-6.244, 4.539, 9.406], [-4.561, 4.747, 11.971], [0.414, 4.361, 12.066], [-1.963, 2.894, 11.898], [-6.15, 2.91, 11.363], [-4.405, 1.436, 12.104], [0.531, 1.085, 11.957], [-4.728, 4.679, 14.057], [-4.822, 7.798, 14.142], [-7.665, 7.026, 14.048], [-10.354, 5.85, 14.398], [-7.569, 3.907, 14.129], [-10.362, 8.8, 14.619], [-3.502, 3.894, 16.518], [-3.451, 6.784, 16.453], [-6.202, 5.853, 16.339], [-8.95, 4.922, 16.455], [-6.202, 8.798, 16.421], [-8.901, 7.813, 16.516], [-4.817, 4.871, 18.683], [-4.817, 7.816, 18.683], [-7.594, 6.835, 18.683], [-10.37, 5.853, 18.683], [-7.594, 3.889, 18.683], [-10.37, 8.798, 18.683], [-3.428, 3.889, 21.014], [-3.428, 6.835, 21.014], [-6.205, 5.853, 21.014], [-8.982, 4.871, 21.014], [-6.205, 8.798, 21.014], [-8.982, 7.816, 21.014]]}, "notes_on_the_results": {"warnings": ["The ceramic's top, from which the height is taken, is at its highest F, and 0.54 Å above the bare face's. Of the atoms in its outer 1 Å, 4 of 4 F have risen by 0.43 to 0.60 Å, 1 of 2 Pb has risen by 0.33 Å and 1 of 2 Pb has sunk by 0.19 Å.", "The ceramic itself would cleave for less than the work of adhesion, at 0.86 J/m².", "By PET-MAD's energies of known phases, these two would react, by 0.19 eV an atom. This is their contact before any new phase has grown."]}, "run_times": ["search of a film's placings with PET-MAD (48 atoms): 87 s on 16 vCPUs (AMD EPYC).", "r²SCAN+rVV10 relaxation of a slab, 5 runs (24 to 48 atoms): 39 to 251 s each on 16 vCPUs (Intel Xeon).", "r²SCAN+rVV10 levels of a slab (48 atoms): 30 s on 16 vCPUs (Intel Xeon)."]}